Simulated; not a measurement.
{"material": "C2/m TaTe₂(20-1) on Im-3m Nb(110)", "family": "joints between two conductors", "design": {"substrate": "Nb", "film": "TaTe2", "fit": 1}, "method": "One abrupt interface between two stoichiometric slabs in vacuum, at 0 K, with the film strained to the substrate. Indices are on the axes of each space group's standard setting. Each crystal was relaxed beforehand in r²SCAN+rVV10 in VASP. The learned potential PET-MAD ranked its faces and endings, and with D3 chose the arrangement, and but for magnetic metals and some other magnets set the film's thinning and inner displacements and each slab's far face, which DFT holds as they are. r²SCAN+rVV10 in our DFT code (PAW, 480 eV, dipole correction) relaxed up to 6 Å on each side of the interface, and the same atoms of each slab alone, for up to three pairs of endings. The values are those of the pair with the highest work of separation less the cost of its two cuts, which is the potential's less what the bare slabs gain in DFT.", "check_against_measurements": {"summary": "The works were compared with published values for 30 pairs. The 6 pairs of solid elements, whose values rest on estimated surface energies, were 0.27 J/m² off (root mean square), but the 24 of a metal on a carbide, nitride or boride, mostly measured as liquid drops and then raised by 28% (the median by which the solid metals' calculated surface energies exceed their liquids' measured surface tensions), were 1.3 J/m² too high on average, and their differences hardly beat predicting none (1.15 against 1.26 J/m²). The work functions of 41 faces, nearly all of elements, were 0.31 eV off, and 0.11 eV too low on average. Works between other compounds, and the distance, are unchecked. About a fifth of the library was added after this comparison: most of its magnets, ordered alloys and semimetals, every crystal of over 24 atoms, and those with Pr, Nd or a noble gas.", "properties": {"work of separation": {"bar": "missed, with an error in a change of 1.18 J/m², against a bar of 0.45 and 1.44 for predicting no change", "least_change_taken_as_resolved": "1.45 J/m²"}, "contact potential": {"bar": "missed, with an error in a change of 0.41 eV, against a bar of 0.30 and 0.82 for predicting no change", "least_change_taken_as_resolved": "0.45 eV"}}}, "warnings": ["Nothing tests whether the two crystals would react, or whether this interface could be grown. Other faces, endings or oxygen contents can give very different values."], "caution": "Some of these results are doubtful; see the notes after them.", "substrate": {"formula": "Nb", "space_group": "Im-3m", "lattice_lengths_A": [3.294, 3.294, 3.294], "face": "(110)", "cells_in_the_ending": 1, "outer_planes_before_relaxing": "Nb, Nb at 2.3 Å", "bare_work_function_eV": 4.73}, "film": {"formula": "TaTe2", "space_group": "C2/m", "lattice_lengths_A": [14.91, 3.671, 9.456], "face": "(20-1)", "cells_in_the_ending": 1, "outer_planes_before_relaxing": "Te₂, Te at 0.6 Å, Ta₃ at 2.0 Å", "note": "The lattice lengths are the unstrained crystal's, and the bare levels the strained film's.", "bare_work_function_eV": 4.93}, "fit": "2 cells of TaTe₂(20-1) on 9 of Nb(110), with [010] along [3-3-1], in 69.1 Å² and 81 atoms; the film is strained by +1.2% and −3.9% in the plane and +1.5% along its normal", "values": {"work_of_separation_J_per_m2": 1.81, "shortest_distance_across_A": 2.69, "contact_potential_eV": 0.21}, "standard_errors": {}, "definitions": {"work_of_separation_J_per_m2": "The energy to part the interface into two relaxed slabs, with the film still strained.", "shortest_distance_across_A": "The shortest distance between an atom of the substrate and one of the film.", "contact_potential_eV": "The film's work function less the substrate's, on the bare faces that join."}, "search": ["the learned potential PET-MAD, with D3's dispersion, relaxed 32 placings, and has a work of separation of 2.10 J/m² for this one", "TaTe₂ ends, before relaxing and in one cell of its face, in Te₂, Te at 0.6 Å, Ta₃ at 2.0 Å"], "other_endings": [], "bonding": "shortest distance across 2.69 Å (Te–Nb, the film's atom first); contacts within 1.17 times their covalent radii and 0.7 Å of both atoms' shortest: Te–Nb 24.6 per nm² at 2.69–3.44 Å", "structure": {"cell_A": [[-6.657, 2.69, 0.0], [-5.706, -8.069, 0.0], [0.0, 0.0, 35.84]], "symbols": "Nb Nb Nb Nb Nb Nb Nb Nb Nb Nb Nb Nb Nb Nb Nb Nb Nb Nb Nb Nb Nb Nb Nb Nb Nb Nb Nb Nb Nb Nb Nb Nb Nb Nb Nb Nb Nb Nb Nb Nb Nb Nb Nb Nb Nb Te Te Te Ta Ta Ta Te Te Te Te Te Te Ta Ta Ta Te Te Te Te Te Te Ta Ta Ta Te Te Te Te Te Te Ta Ta Ta Te Te Te", "substrate_atoms": 45, "positions_from_the_learned_potential_A": [[-9.51, -5.38, 6.66], [-8.56, -4.04, 8.89], [-9.51, -5.38, 11.23], [-8.53, -3.96, 13.5], [-9.52, -5.37, 15.53], [-6.66, -5.38, 6.66], [-5.71, -4.04, 8.89], [-6.66, -5.38, 11.23], [-5.72, -4.0, 13.63], [-6.7, -5.36, 16.04], [-7.61, -2.69, 6.66], [-6.66, -1.35, 8.89], [-7.61, -2.69, 11.23], [-6.63, -1.35, 13.66], [-7.6, -2.64, 15.92], [-10.46, -2.69, 6.66], [-2.86, -4.04, 8.89], [-3.8, -5.38, 11.23], [-2.86, -3.99, 13.62], [-3.92, -5.44, 15.63], [-4.76, -2.69, 6.66], [-3.81, -1.35, 8.89], [-4.75, -2.69, 11.23], [-3.78, -1.39, 13.62], [-4.76, -2.72, 16.1], [-5.71, -0.0, 6.66], [-4.76, 1.34, 8.89], [-5.71, -0.0, 11.23], [-4.76, 1.29, 13.48], [-5.65, 0.01, 15.92], [-8.56, -0.0, 6.66], [-0.95, -1.35, 8.89], [-1.9, -2.69, 11.23], [-7.58, 1.32, 13.6], [-8.45, 0.04, 16.01], [-2.86, -0.0, 6.66], [-7.61, -6.73, 8.89], [-2.85, -0.0, 11.23], [-7.56, -6.68, 13.5], [-2.72, 0.06, 15.62], [-6.66, 2.69, 6.66], [-4.76, -6.73, 8.89], [0.0, 0.0, 11.23], [-4.81, -6.73, 13.49], [-5.7, -8.04, 15.96], [-11.62, -5.44, 29.18], [-5.33, -4.67, 29.12], [-2.27, -2.34, 28.66], [-1.19, -0.01, 27.23], [-10.72, -3.58, 27.17], [-4.54, -3.1, 27.11], [-3.47, -0.77, 25.72], [-6.1, -6.49, 25.22], [-3.15, -4.41, 25.17], [-2.19, -2.48, 22.2], [-11.62, -5.59, 21.71], [-5.25, -4.69, 21.69], [-3.94, -2.76, 20.07], [-4.3, 0.82, 20.16], [-10.27, -3.62, 20.13], [-9.73, -1.81, 18.03], [-3.57, -0.89, 18.05], [-6.05, -6.76, 18.6], [-8.3, -6.78, 29.18], [-8.66, -3.32, 29.12], [-5.6, -0.99, 28.66], [-4.52, 1.34, 27.23], [-7.39, -4.92, 27.17], [-7.86, -1.75, 27.11], [-6.8, 0.58, 25.72], [-9.43, -5.15, 25.22], [-6.47, -3.06, 25.17], [-5.6, -1.15, 21.69], [-8.24, -6.99, 22.25], [-8.49, -3.37, 22.18], [-8.06, -1.5, 20.19], [-1.78, -0.62, 20.22], [-7.72, -5.17, 20.25], [-6.43, -3.21, 18.52], [-6.78, 0.48, 18.54], [-9.48, -5.41, 18.21]], "relaxed_positions_A": [[-9.51, -5.38, 6.66], [-8.56, -4.04, 8.89], [-9.51, -5.38, 11.23], [-8.55, -3.96, 13.48], [-9.54, -5.35, 15.58], [-6.66, -5.38, 6.66], [-5.71, -4.04, 8.89], [-6.66, -5.38, 11.23], [-5.71, -4.0, 13.59], [-6.71, -5.34, 15.95], [-7.61, -2.69, 6.66], [-6.66, -1.35, 8.89], [-7.61, -2.69, 11.23], [-6.64, -1.35, 13.61], [-7.58, -2.63, 15.91], [-10.46, -2.69, 6.66], [-2.86, -4.04, 8.89], [-3.8, -5.38, 11.23], [-2.86, -4.01, 13.58], [-3.89, -5.46, 15.67], [-4.76, -2.69, 6.66], [-3.81, -1.35, 8.89], [-4.75, -2.69, 11.23], [-3.78, -1.39, 13.56], [-4.76, -2.73, 16.07], [-5.71, -0.0, 6.66], [-4.76, 1.34, 8.89], [-5.71, 0.0, 11.23], [-4.77, 1.3, 13.45], [-5.67, -0.0, 15.87], [-8.56, -0.0, 6.66], [-0.95, -1.35, 8.89], [-1.9, -2.69, 11.23], [-7.6, 1.31, 13.55], [-8.45, 0.06, 15.98], [-2.86, -0.0, 6.66], [-7.61, -6.73, 8.89], [-2.85, 0.0, 11.23], [-7.59, -6.69, 13.44], [-2.76, 0.08, 15.63], [-6.66, 2.69, 6.66], [-4.76, -6.73, 8.89], [0.0, 0.0, 11.23], [-4.79, -6.72, 13.45], [-5.73, -8.05, 15.9], [-11.64, -5.5, 29.15], [-5.34, -4.73, 29.1], [-2.28, -2.4, 28.64], [-1.21, -0.07, 27.21], [-10.73, -3.64, 27.14], [-4.55, -3.16, 27.09], [-3.48, -0.83, 25.69], [-6.12, -6.56, 25.2], [-3.16, -4.47, 25.15], [-2.21, -2.44, 22.28], [-11.64, -5.6, 21.7], [-5.27, -4.71, 21.71], [-3.93, -2.71, 20.14], [-4.28, 0.81, 20.21], [-10.27, -3.6, 20.16], [-9.68, -1.77, 18.05], [-3.57, -0.89, 18.05], [-6.03, -6.72, 18.55], [-8.31, -6.85, 29.15], [-8.67, -3.39, 29.1], [-5.61, -1.06, 28.64], [-4.53, 1.27, 27.21], [-7.4, -4.99, 27.14], [-7.88, -1.82, 27.09], [-6.81, 0.51, 25.69], [-9.45, -5.21, 25.2], [-6.49, -3.12, 25.15], [-5.62, -1.15, 21.74], [-8.26, -6.99, 22.3], [-8.51, -3.37, 22.21], [-8.07, -1.46, 20.27], [-1.76, -0.61, 20.23], [-7.69, -5.2, 20.3], [-6.43, -3.14, 18.55], [-6.77, 0.49, 18.53], [-9.47, -5.4, 18.26]], "largest_force_eV_per_A": 0.04}, "notes_on_the_results": {"warnings": ["In the joined cell, through much of the slab of TaTe₂, some distances between neighbours have changed by about 0.5 Å beyond any strain, so it may no longer have the structure that is named."]}, "run_times": ["structure search with the learned potential PET-MAD and D3 (81 atoms): 120 s on 16 vCPUs (AMD EPYC).", "r²SCAN+rVV10 relaxation of a slab in our DFT code, 3 runs (36 to 81 atoms): 37 to 141 s each on 16 vCPUs (AMD EPYC, Intel Xeon).", "r²SCAN+rVV10 single point of a slab in our DFT code, 3 runs (36 to 81 atoms): 26 to 163 s each on 16 vCPUs (AMD EPYC, Intel Xeon)."]}